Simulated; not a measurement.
{"formula": "Na3VB6O13", "space_group": "P2_12_12_1", "property": "relaxed structure and ground state", "method": {"name": "r²SCAN+D4", "program": "dft", "in_general": "The crystal is relaxed with density functional theory in a plane-wave PAW code, using r²SCAN+D4, with spin. That is r²SCAN, a meta-GGA functional, with the D4 correction for dispersion forces. DFT starts from a learned potential's guess (PET-MAD or PET-OMat) where that lies near the starting structure, and from the starting structure too where the guess goes far. A few collinear magnetic orders are tried wherever a moment survives, and the relaxation keeps the starting symmetry unless such an order lowers it. All this is at 0 K, for perfectly ordered crystals, without zero-point energy, spin–orbit coupling or a Hubbard U. D4 adds an attraction between pairs of atoms, whose strength goes by their elements, their numbers of neighbours and their estimated charges, and a term for triples. For many elements the pairs' strength can change abruptly with the number of neighbours, which put steps of up to 40 meV per atom in the energies of their measured crystals as we scaled the cells. Such steps turned up with Be, Na, Mg, K, Ca, Cr, Mn, Fe, Co, Ni, Rb, Sr, Tc, Ru, Pd, In, Sn, Cs, Ba, Eu, Re, Os, Tl and Pb, though seldom with some of them. Smaller ones, of up to about 7 meV per atom, also turned up with some of the other elements, most often Mo and W."}, "notes": ["The dispersion term of r²SCAN+D4 can change abruptly with an atom's number of neighbours. As we scaled measured crystals' cells, this put steps of up to 18 meV per atom in the energies of some with Na. We didn't check this crystal or its elements' references for such a step. One could make its cell and energy wrong."], "values": {"volume_Å3_per_atom": 10.42, "density_g_per_cm3": 2.72, "formation_energy_eV_per_atom": -2.569, "band_gap_eV": 3.84, "least_direct_gap_eV": 3.84, "magnetic_order": "none"}, "structure": {"cell": {"a": 7.636, "b": 10.151, "c": 12.367}, "sites": [["Na", "4a", 0.1326, 0.0039, 0.0177], ["Na", "4a", 0.2336, 0.2897, 0.2649], ["Na", "4a", 0.2454, 0.7252, 0.2635], ["V", "4a", 0.05, 0.9905, 0.7468], ["B", "4a", 0.0351, 0.6298, 0.0786], ["B", "4a", 0.0351, 0.3706, 0.0773], ["B", "4a", 0.0932, 0.0012, 0.2728], ["B", "4a", 0.1946, 0.2733, 0.5062], ["B", "4a", 0.1967, 0.7267, 0.5058], ["B", "4a", 0.229, 0.5012, 0.9428], ["O", "4a", 0.0274, 0.8468, 0.8068], ["O", "4a", 0.028, 0.1175, 0.3097], ["O", "4a", 0.0444, 0.1039, 0.8419], ["O", "4a", 0.0348, 0.8841, 0.3128], ["O", "4a", 0.1039, 0.8406, 0.4979], ["O", "4a", 0.1153, 0.5003, 0.0427], ["O", "4a", 0.1111, 0.1565, 0.4921], ["O", "4a", 0.1247, 0.515, 0.8438], ["O", "4a", 0.1536, 0.385, 0.4481], ["O", "4a", 0.1684, 0.7292, 0.0771], ["O", "4a", 0.1714, 0.2729, 0.0803], ["O", "4a", 0.1703, 0.6208, 0.4381], ["O", "4a", 0.225, 0.0013, 0.1966]], "relaxed_in": "r²SCAN+D4", "starting_structure": "a measured one from the Crystallography Open Database", "before_relaxation": {"space_group": "P2_12_12_1", "cell": {"a": 7.736, "b": 10.188, "c": 12.57}, "sites": [["Na", "4a", 0.1306, 0.0018, 0.0246], ["Na", "4a", 0.2315, 0.2884, 0.2622], ["Na", "4a", 0.236, 0.721, 0.2615], ["V", "4a", 0.0479, 0.9927, 0.7483], ["B", "4a", 0.0315, 0.6298, 0.0751], ["B", "4a", 0.0324, 0.3701, 0.0746], ["B", "4a", 0.096, 0.0005, 0.2776], ["B", "4a", 0.1987, 0.2742, 0.5053], ["B", "4a", 0.1994, 0.726, 0.5051], ["B", "4a", 0.225, 0.5015, 0.9411], ["O", "4a", 0.0269, 0.8519, 0.8116], ["O", "4a", 0.0315, 0.117, 0.3147], ["O", "4a", 0.0365, 0.1083, 0.8386], ["O", "4a", 0.0358, 0.884, 0.3163], ["O", "4a", 0.108, 0.8393, 0.4981], ["O", "4a", 0.11, 0.4998, 0.0392], ["O", "4a", 0.1118, 0.1585, 0.4954], ["O", "4a", 0.124, 0.5103, 0.8428], ["O", "4a", 0.1614, 0.3841, 0.4459], ["O", "4a", 0.1652, 0.7283, 0.0754], ["O", "4a", 0.1669, 0.2728, 0.077], ["O", "4a", 0.1709, 0.6195, 0.4392], ["O", "4a", 0.2247, 0.0007, 0.2017]]}}, "measured": ["The calculation began from the structure of COD 4502270 (Fan et al., Crystal Growth & Design, 2009, doi:10.1021/cg900877h)."], "notes_on_the_results": {"notes": ["Relaxed Na₃VB₆O₁₃: space group P2_12_12_1, 92 atoms in the primitive cell, 10.42 Å³ per atom, 2.72 g/cm³", "Neighbours: Na1 has 9 O at 2.32 to 3.16 Å [5 more O at 3.76 to 3.87 Å]. Na2 has 7 O (6 at 2.34 to 2.54 and 1 at 2.92 Å) [1 more O at 3.05 Å]. Na3 has 8 O at 2.36 to 2.93 Å [1 more O at 3.31 Å]. V has 4 O (2 at 1.65, 1 at 1.76 and 1 at 1.83 Å) [VO₄ tetrahedron, uneven bonds, angles 104 to 119°]. B1, B2 and B6 have 4 O at 1.43 to 1.52 Å. B3, B4 and B5 have 3 O at 1.36 to 1.38 Å. O1 and O3 have 1 V at 1.65 Å and 3 Na (2 at 2.35 to 2.55 and 1 at 2.92 to 3.16 Å). O2, O4, O9 and O12 have 2 B at 1.36 to 1.47 Å (121 to 124° apart) and 2 Na at 2.36 to 2.66 Å. O5 and O7 have 2 B at 1.36 to 1.44 Å (127 to 128° apart) and 1 Na at 2.57 Å. O6 has 3 B (2 at 1.51 and 1 at 1.52 Å). O8 and O13 have 1 B at 1.38 to 1.47 Å, 1 V at 1.76 to 1.83 Å (B–O–V 117 to 158°) and 2 Na (1 at 2.32 to 2.46 and 1 at 2.81 to 2.93 Å). O10 and O11 have 2 B at 1.36 to 1.44 Å (121 to 123° apart) and 2 Na (1 at 2.34 to 2.38 and 1 at 2.85 to 2.90 Å). The shortest Na–B distance is 2.89 Å, Na–V 3.20 Å and Na–Na 3.73 Å.", "DFT ends in this structure both from the starting structure and from a learned potential's guess.", "Formation energy: −2.569 eV per atom, from bcc Na (space group Im-3m), bcc V (space group Im-3m), α-rhombohedral B (space group R-3m) and O₂ molecules.", "Magnetism: no moments survive from a start with parallel spins.", "Band gap (r²SCAN+D4): 3.84 eV, direct, at Γ."]}, "run_times": {"this_calculation": ["The learned potential PET-OMat, first guess at the structure, which DFT may not use (92 atoms): 46 s on 4 vCPUs (AMD EPYC).", "r²SCAN+D4 single point, 3 runs (92 atoms): from 40 s to 2.9 min (both of those: 12 k-points, spin-polarised) on 16 vCPUs (Intel Xeon), summing to 4.7 min.", "r²SCAN+D4 relaxation, 2 runs (92 atoms): 28 s (8 k-points, 7 steps) and 53 s (12 k-points, 8 steps) on 16 vCPUs (Intel Xeon).", "r²SCAN+D4 single point with band energies, 2 runs (92 atoms, 12 k-points): 24 s (bands at 4 k-points) and 99 s (bands at 45 k-points) on 16 vCPUs (Intel Xeon).", "Together these used 2.2 vCPU-hours."]}}